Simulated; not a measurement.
{"formula": "RbCeNiSe3", "space_group": "Cmcm", "property": "altermagnetism and spin splitting", "method": {"name": "r²SCAN+rVV10", "program": "dft", "known_error": "Its classing of a given order agreed with a second analysis for all 137 antiferromagnets in our tests, so it is as sure as the calculated order and structure."}, "notes": ["The remaining notes are on the crystal's structure and ground state.", "r²SCAN leaves the 4f electron of trivalent Ce at the Fermi level, which can make an insulator a metal. A partly filled 4f shell has several states in r²SCAN, and a calculation can end in one that is up to 0.1 eV per atom above the lowest.", "r²SCAN's large moments can open a gap in a chalcogenide or pnictide of Fe, Co or Ni that is really a metal, as FeSe is, though a real gap may also be over twice as wide.", "r²SCAN+rVV10 can choose the wrong magnetic order, or give one to a crystal that really has none."], "caution": "The crystal's structure or ground state is in some doubt; see the notes after the results.", "structure": {"cell": {"a": 4.134, "b": 14.727, "c": 10.901}, "sites": [["Rb", "4c", 0, 0.2597, 0.25], ["Ce", "4a", 0, 0, 0], ["Ni", "4c", 0, 0.5361, 0.25], ["Se", "4c", 0, 0.9449, 0.25], ["Se", "8f", 0, 0.3739, 0.5663]], "relaxed_in": "r²SCAN+rVV10", "starting_structure": "a calculated one from the Alexandria database"}, "values": {"is_altermagnet": false, "largest_spin_moment_within_a_sphere_μB": 1.0}, "ground_state": {"method": "r²SCAN+rVV10", "program": "dft", "energy_above_hull_meV_per_atom": 53, "magnetic_order": "antiferromagnetic"}, "notes_on_the_results": {"notes": ["In the calculated order, spins are opposed in all of the Ni–Ni pairs at 4.13 Å and in all at 5.55 Å. The real crystal's pattern can be another.", "It isn't an altermagnet, since a translation takes one spin's atoms to the other's, which makes the two spins' bands the same at every k-point. None of the orders that were searched is one.", "The remaining notes are on the crystal's structure and ground state.", "In its magnetic order, a distortion strains the crystal by up to 0.4% and shifts atoms by up to 0.08 Å, which is averaged out in the structure that is given."]}}